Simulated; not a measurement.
{"material": "amorphous Ge₃₁Se₅₂Te₁₇", "nominal_atomic_percent": {"Ge": 31.0, "Se": 52.0, "Te": 17.0}, "how_its_cells_were_made": "A learned potential (a NEP) cooled 6 melts of about 100 atoms (starting temperature 1200 K) at 0.7 K/ps, under 0.3 GPa, and another, PET-MAD, annealed them. VASP, in r²SCAN+rVV10 without spin, then relaxed each glass's atoms and volume at 0 K. The melts were cooled under a load, which was chosen to bring six trial glasses near their measured densities. So fast a quench leaves more disorder than a real glass has, and the composition may really crystallise or unmix.", "cell": "Number 4 of 6. One cell's values scatter about the glass's.", "atoms_in_the_cell": {"Ge": 31, "Se": 52, "Te": 17}, "structure": {"method": "A learned potential's quench, last relaxed in r²SCAN+rVV10 by our DFT code.", "cubic_cell_side_angstrom": 14.791, "positions_angstrom": {"Ge": [[0.92, 12.71, 4.15], [3.01, 0.99, 5.55], [4.92, 2.41, 3.61], [0.35, 11.98, 12.08], [10.15, 5.02, 6.93], [9.57, 13.3, 14.73], [6.8, 11.83, 8.42], [13.46, 3.86, 5.83], [5.85, 9.8, 2.82], [12.74, 13.34, 6.67], [11.49, 5.61, 13.06], [14.73, 1.4, 7.15], [12.26, 5.64, 1.92], [1.32, 12.84, 0.54], [8.89, 13.42, 11.14], [7.74, 7.69, 0.48], [14.67, 9.42, 9.64], [10.09, 10.11, 1.8], [0.43, 5.45, 0.22], [2.29, 0.13, 12.54], [8.07, 1.19, 1.98], [14.25, 6.65, 3.28], [7.27, 12.55, 2.5], [9.81, 13.59, 7.54], [1.99, 6.55, 10.28], [7.3, 4.62, 2.27], [3.1, 9.65, 11.45], [11.59, 8.06, 8.53], [12.25, 2.72, 14.05], [1.94, 3.19, 12.17], [4.93, 13.42, 11.35]], "Se": [[5.54, 4.68, 3.85], [7.32, 12.57, 0.16], [1.23, 9.95, 12.96], [14.2, 13.11, 13.91], [2.21, 2.05, 7.51], [3.84, 1.76, 11.81], [13.5, 11.31, 10.53], [12.89, 4.05, 12.02], [13.53, 9.09, 7.58], [14.12, 1.72, 4.86], [1.37, 4.26, 10.17], [13.62, 11.94, 4.99], [9.48, 9.15, 14.5], [11.35, 11.82, 7.88], [8.46, 6.68, 2.49], [4.92, 8.41, 4.49], [5.2, 13.46, 8.9], [14.56, 7.32, 10.73], [10.67, 12.91, 12.69], [7.31, 6.21, 13.49], [5.73, 1.49, 1.49], [5.39, 1.09, 5.52], [2.43, 13.48, 5.8], [10.99, 12.29, 1.58], [1.99, 10.65, 3.65], [3.53, 7.35, 11.94], [7.84, 12.79, 6.49], [7.08, 14.41, 12.19], [11.09, 0.15, 6.05], [13.79, 9.02, 3.46], [2.41, 4.65, 13.95], [13.38, 3.1, 8.08], [11.66, 5.68, 8.64], [11.39, 4.58, 4.89], [5.64, 8.81, 0.7], [14.34, 14.12, 8.21], [9.51, 0.88, 0.13], [9.74, 0.14, 9.5], [8.94, 3.07, 3.08], [0.36, 1.52, 12.76], [2.15, 10.02, 9.24], [5.01, 12.03, 3.01], [2.56, 2.23, 3.57], [5.87, 9.66, 8.05], [8.17, 10.46, 3.44], [11.42, 8.75, 10.84], [8.31, 14.32, 3.63], [3.25, 13.92, 14.45], [0.54, 14.16, 2.35], [10.33, 4.26, 14.57], [13.87, 3.75, 1.22], [1.92, 13.27, 10.86]], "Te": [[3.26, 6.95, 8.01], [6.36, 5.19, 10.14], [7.73, 2.85, 9.77], [4.25, 10.19, 6.16], [1.77, 6.73, 2.0], [6.34, 4.08, 14.71], [8.59, 11.08, 10.13], [8.23, 6.7, 6.68], [5.28, 10.8, 12.01], [9.75, 7.04, 11.7], [1.75, 10.31, 1.04], [0.37, 5.75, 5.58], [8.59, 2.95, 7.15], [11.29, 8.97, 3.82], [13.2, 7.17, 14.49], [9.69, 9.01, 7.02], [4.6, 4.61, 8.07]]}}, "density": {"method": "The volume that VASP's r²SCAN+rVV10 gave after the learned potential's quench.", "known_error": "It was about 4% under the measured density in 32 chalcogenide glasses and films.", "g_per_cm3": 4.38}, "thermal_conductivity": {"method": "Calculated by the harmonic theory of Allen and Feldman, in r²SCAN+rVV10 without spin, by our plane-wave PAW DFT code. That relaxed the cell's atoms again at its volume, to 0.003 eV/Å, and found its force constants by perturbation theory, at 300 eV and Γ. They were interpolated to 4×4×4 wavevectors, with the long-ranged forces of the Born charges. A mode's diffusivity sums its couplings to the others by the heat flux, and we gave that sum's delta function a Gaussian's standard deviation of 0.37 meV, which is four spacings of the lower half of the modes. The modes have Bose–Einstein statistics, and the structure is frozen at every temperature. Anharmonicity, the long free paths of sound waves, any electrons' heat and a film's interfaces are left out.", "known_error": "It usually reads low, and it failed its check on changes. For about 35 chalcogenide glasses and films at room temperature, it gave a median of about 0.75 of the measured value, and 0.6 to 1.15 for eight in ten. Most bulk selenides read about 0.7, as did Ge₂Sb₂Te₅, the best-measured film, while one laboratory's films and two Te-rich glasses mostly read high. It followed the changes among bulk Ge–Ga–Se glasses, but among like tellurides it did worse than assuming none. Other temperatures are unchecked, and many such glasses soften or crystallise below 600 K.", "at_300_k_w_per_m_k": 0.133, "along_x_y_and_z_at_300_k_w_per_m_k": [0.119, 0.16, 0.121], "by_temperature_w_per_m_k": {"100 K": 0.12, "150 K": 0.127, "200 K": 0.13, "250 K": 0.132, "300 K": 0.133, "400 K": 0.134, "500 K": 0.135, "600 K": 0.135}}, "dielectric_response": {"method": "Perturbation theory in r²SCAN+rVV10 by our DFT code, on one shifted k-point, with the ions' part from the harmonic modes at Γ. One soft mode can dominate that part in a cell.", "known_error": "These weren't checked against measurements, and defect levels in a quenched cell's gap can inflate them. In 99 chalcogenide cells the electronic constant was a median 6% above that of a method in VASP, and the static one 9%.", "electronic_dielectric_constant": 7.37, "static_dielectric_constant": 10.4, "mean_born_charges_e": {"Ge": 2.27, "Se": -1.31, "Te": -0.14}}, "run_times": ["r²SCAN+rVV10 relaxation, perturbation theory with a field and Allen–Feldman sums in our DFT code (100 atoms): 997 s on 16 vCPUs (AMD EPYC)."]}